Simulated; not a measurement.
{"formula": "Sc3ZrNi2", "space_group": "Pmc2_1", "property": "optical response and colour of a metal", "method": {"name": "r²SCAN", "program": "dft", "known_error": "In our tests on 21 metals, its reflectance near 633 nm missed the measured one by 4 percentage points in the median, but by 19 to 28 in copper, TiN and AuAl₂, and in an earlier test by 38 in VN."}, "notes": ["The spectrum is that of independent particles, without local fields or spin–orbit coupling. The free electrons' damping isn't calculated, but taken as 0.1 eV. The transitions between bands are smeared by 0.1 eV, and their lifetimes, which would smooth peaks and dips, are left out.", "A reflectance is a flat surface's at normal incidence, and the colour is that of its mirror reflection in daylight. They and ε are means over polarisations. The film is free-standing and has that mean ε, and the sunlight is AM1.5G. The sphere is far smaller than the wavelength, and a value for a range is a mean over photon energy. The dip is the lowest clear local minimum from 390 to 750 nm, and its place is only rough.", "The lowest plasmon is taken as the first energy at which ε₁ rises through zero with an ε₂ under 2, or under 5 if that zero is sharp. The strongest peak of energy loss can lie far higher. Over 8 eV ε₁ often grazes zero, so the plasmon can be many eV wide, and another zero could have counted. Its energy hasn't been tested against measurement."], "structure": {"cell": {"a": 4.487, "b": 7.949, "c": 6.263}, "sites": [["Sc", "2a", 0, 0.0802, 0], ["Sc", "2a", 0, 0.3314, 0.3728], ["Sc", "2b", 0.5, 0.1614, 0.6588], ["Zr", "2b", 0.5, 0.4213, 0.028], ["Ni", "2a", 0, 0.3462, 0.7834], ["Ni", "2b", 0.5, 0.1621, 0.251]], "relaxed_in": "r²SCAN", "starting_structure": "a calculated one from the Alexandria database"}, "values": {"unscreened_plasma_energy_of_free_electrons_eV": 2.41, "least_unscreened_plasma_energy_over_polarisations_eV": 2.19, "polarisation_of_plasmon_and_onset": "along a", "lowest_plasmon_eV": 13.79, "interband_onset_eV": null, "reflectance_percent": {"450 nm": 45, "550 nm": 50, "633 nm": 50, "650 nm": 51}, "permittivity_at_633_nm": {"ε1": 3.2, "ε2": 19}, "dip_in_reflectance": {"wavelength_nm": 460, "reflectance_percent": 45}, "interband_ε2": {"0.5 eV": 56, "0.75 eV": 32, "1 eV": 24, "1.25 eV": 22, "1.5 eV": 21, "2 eV": 19, "3 eV": 16, "5 eV": 7.4}, "colour_CIELAB": {"L*": 76, "a*": 0, "b*": 4, "C*": 4}, "sunlight_absorbed_by_an_opaque_piece_percent": 48, "daylight_through_a_10_nm_film_percent": 26, "width_of_hyperbolic_range_eV": 0.0, "absorption_of_a_small_sphere_in_water_um2_per_um3": {"400 to 700 nm": 14, "700 to 1350 nm": 5.9}, "mean_interband_ε2_from_800_to_2500_nm": 28}, "ground_state": {"method": "r²SCAN", "program": "dft", "energy_above_hull_meV_per_atom": 20, "magnetic_order": "none"}, "notes_on_the_results": {"notes": ["The free electrons' plasma energy is 2.41 eV (2.8 along a, 2.2 along b and 2.2 along c). The plasmon is given for light polarised along a, where the crystal conducts best. That polarisation's ε₁ first rises through zero at 1.05 eV, but with an ε₂ of 18 that is too damped to count as a plasmon. The lowest zero that is sharp, or has little loss, is the plasmon at 13.79 eV.", "For light polarised along a, the ε₂ of the transitions between bands is already over 1 at 0.3 eV, the lowest energy that is looked at, so no onset is given. A clear window, in which it stays under 1 just above the plasmon, is looked for only where the plasmon lies under 5 eV.", "At 633 nm, depending on the polarisation, it reflects 47% along a, 54% along b and 51% along c, a contrast of 7 points.", "The absorption of a small sphere of it in water has no strong, clear peak between 0.5 and 5 eV, but rises to 72 μm² per μm³ by 5 eV. The sphere's plasmon needs ε₁ near −3.5 and a small ε₂.", "From 0.76 eV to 1.04 eV, ε₁ is negative for one polarisation and positive for another, and that is the widest of several such stretches. But to count as hyperbolic it has to be larger in size than ε₂ in both, and no such range is 0.05 eV wide. Within that stretch it comes nearest at 0.98 eV, where ε is −2.4 + 19i along a, 3.3 + 27i along b and 2.1 + 30i along c."]}, "run_times": {"this_property": ["r²SCAN single point with independent-particle optics (12 atoms, 280 k-points, 140-point k-mesh for the optics, 209 bands, k·p interpolation between the k-points): 2.7 min on 4 vCPUs (AMD EPYC)."]}}